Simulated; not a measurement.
{"formula": "Zr4C2Bi", "space_group": "R-3m", "property": "plasma frequency and Fermi velocity", "method": {"name": "r²SCAN", "program": "The DFT code and BoltzTraP2 26.3.1", "known_error": "In our tests on 28 metals, its plasma frequencies missed the measured ones by 13% in the median and were mostly too high, most of all in the magnets Fe and FeSn, at 1.7 and 2.6 times the measured."}, "notes": ["BoltzTraP2 interpolated the bands from 484 irreducible k-points. The sums over the Fermi surface are at 300 K, without spin–orbit coupling. The plasma frequency is Drude's, unscreened. All electrons are taken to have one mean free path λ, which isn't calculated. Correlations that make electrons heavier are left out.", "These are the figures of the magnetic order that is given, and can change much with that order."], "caution": "The crystal's structure or ground state is in some doubt; see the notes after the results.", "values": {"plasma_frequency_eV": 3.98, "rms_fermi_velocity_1e5_m_per_s": 5.03, "resistivity_times_mean_free_path_1e-16_ohm_m2": 17.5, "lowest_plasma_frequency_eV": 2.08, "highest_plasma_frequency_eV": 4.65, "resistivity_times_mean_free_path_along_best_axis_1e-16_ohm_m2": 13.6, "resistivity_times_mean_free_path_along_worst_axis_1e-16_ohm_m2": 42.4, "spin_polarisation_of_current_percent": -4}, "structure": {"cell": {"a": 3.411, "c": 38.128}, "sites": [["Zr", "6c", 0, 0, 0.1296], ["Zr", "6c", 0, 0, 0.268], ["C", "6c", 0, 0, 0.4292], ["Bi", "3a", 0, 0, 0]], "relaxed_in": "r²SCAN", "starting_structure": "a calculated one from the Alexandria database"}, "ground_state": {"method": "r²SCAN", "program": "dft", "energy_above_hull_meV_per_atom": 95, "magnetic_order": "ferromagnetic", "kind_of_order_is_decided_in_this_method": false}, "notes_on_the_results": {"notes": ["The plasma frequency is 4.65 eV in the ab plane and 2.08 along c, with a root mean square of 3.98.", "The resistivity times λ is 13.6 × 10⁻¹⁶ Ω m² in the ab plane and 42.4 along c, with a harmonic mean of 17.5.", "The mean plasma frequency is 2.76 eV for the majority spin and 2.87 eV for the minority spin, which add in squares. In these sums the two spins have 0.33 and 0.11 states per eV and atom, with root-mean-square velocities of 4.02 and 7.25 × 10⁵ m/s. With one relaxation time, the current's spin polarisation is 4%, in favour of the minority spin.", "The remaining notes are on the crystal's structure and ground state.", "The magnetic order is undecided, since a rougher run with opposed spins, which are slight within the atomic spheres, ended near or below parallel spins and wasn't followed up. DFT often gives a metal weak moments that the real one lacks, so this one's may not be real."]}, "run_times": {"this_property": ["r²SCAN single point with band energies, 5 runs (7 atoms, 675 k-points, spin-polarised): from 8 s (bands at 165 k-points) to 51 s (bands at 320 k-points) on 16 vCPUs, summing to 2.0 min.", "BoltzTraP2, band interpolation and Boltzmann transport, 3 runs (7 atoms): from 9 s (12 bands, 72 irreducible k-points) to 11 s (13 bands, 484 irreducible k-points) on 4 vCPUs (AMD EPYC), summing to 29 s.", "Together these used 34 vCPU-minutes."]}}